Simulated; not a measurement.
{"formula": "Sr2GaGe", "space_group": "Amm2", "property": "optical response and colour of a metal", "method": {"name": "r²SCAN", "program": "dft", "known_error": "In our tests on 21 metals, its reflectance near 633 nm missed the measured one by 4 percentage points in the median, but by 19 to 28 in copper, TiN and AuAl₂, and in an earlier test by 38 in VN."}, "notes": ["The spectrum is that of independent particles, without local fields or spin–orbit coupling. The free electrons' damping isn't calculated, but taken as 0.1 eV. The transitions between bands are smeared by 0.1 eV, and their lifetimes, which would smooth peaks and dips, are left out.", "A reflectance is a flat surface's at normal incidence, and the colour is that of its mirror reflection in daylight. They and ε are means over polarisations. The film is free-standing and has that mean ε, and the sunlight is AM1.5G. The sphere is far smaller than the wavelength, and a value for a range is a mean over photon energy.", "The lowest plasmon is taken as the first energy at which ε₁ rises through zero with an ε₂ under 2, or under 5 if that zero is sharp. The strongest peak of energy loss can lie far higher. Over 8 eV ε₁ often grazes zero, so the plasmon can be many eV wide, and another zero could have counted. Its energy hasn't been tested against measurement."], "values": {"unscreened_plasma_energy_of_free_electrons_eV": 2.19, "least_unscreened_plasma_energy_over_polarisations_eV": 0.89, "polarisation_of_plasmon_and_onset": "along b", "lowest_plasmon_eV": 11.72, "interband_onset_eV": 0.44, "reflectance_percent": {"450 nm": 45, "550 nm": 42, "633 nm": 46, "650 nm": 45}, "permittivity_at_633_nm": {"ε1": 7.9, "ε2": 18}, "interband_ε2": {"0.5 eV": 1.6, "0.75 eV": 6.9, "1 eV": 7.5, "1.25 eV": 12, "1.5 eV": 12, "2 eV": 18, "3 eV": 12, "5 eV": 5.2}, "colour_CIELAB": {"L*": 72, "a*": 4, "b*": -2, "C*": 4}, "sunlight_absorbed_by_an_opaque_piece_percent": 57, "daylight_through_a_10_nm_film_percent": 29, "width_of_hyperbolic_range_eV": 0.36, "absorption_of_a_small_sphere_in_water_um2_per_um3": {"400 to 700 nm": 14, "700 to 1350 nm": 5.5}, "mean_interband_ε2_from_800_to_2500_nm": 8.6}, "structure": {"cell": {"a": 4.288, "b": 4.718, "c": 11.808}, "sites": [["Sr", "2a", 0, 0, 0], ["Sr", "2b", 0.5, 0, 0.2788], ["Ga", "2a", 0, 0, 0.7025], ["Ge", "2b", 0.5, 0, 0.5718]], "relaxed_in": "r²SCAN", "starting_structure": "a calculated one from the Open Quantum Materials Database"}, "ground_state": {"method": "r²SCAN", "program": "dft", "energy_above_hull_meV_per_atom": 15, "magnetic_order": "none"}, "notes_on_the_results": {"notes": ["The free electrons' plasma energy is 2.19 eV (1.6 along a, 3.3 along b and 0.9 along c). The plasmon is given for light polarised along b, where the crystal conducts best. That polarisation's ε₁ first rises through zero at 1.17 eV, but with an ε₂ of 5.4 that is too damped to count as a plasmon. The lowest zero that is sharp, or has little loss, is the plasmon at 11.72 eV.", "Up to 8 eV, the mean ε₂ of the transitions between bands has a local peak of 18 at 2.0 eV. For light polarised along b, the ε₂ of the transitions between bands first reaches 1 at 0.44 eV. A clear window, in which it stays under 1 just above the plasmon, is looked for only where the plasmon lies under 5 eV.", "At 633 nm, by axis, ε is 5.2 + 29i along a, 4.1 + 8.7i along b and 14 + 17i along c. Depending on the polarisation, it reflects 57% along a, 34% along b and 46% along c, a contrast of 23 points.", "The absorption of a small sphere of it in water has no strong, clear peak between 0.5 and 5 eV, but rises to 75 μm² per μm³ by 5 eV. The sphere's plasmon needs ε₁ near −3.5 and a small ε₂.", "From 0.3 eV, the lowest energy that is looked at, to 0.66 eV the crystal is hyperbolic: ε₁ is negative for one polarisation and positive for another, and in both larger in size than ε₂. The loss matters least at 0.42 eV, where ε is 11 + 3.6i along a, −45 + 15i along b and 13 + 3.0i along c. Its upper end is set by the negative ε₁, and just beyond it ε is −8.4 + 8.5i along b."]}, "run_times": {"this_property": ["r²SCAN single point with independent-particle optics (4 atoms, 480 k-points, 240-point k-mesh for the optics, 67 bands, k·p interpolation between the k-points): 67 s on 4 vCPUs (AMD EPYC)."]}}